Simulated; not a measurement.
{"formula": "Y2Ir3PtAl4", "space_group": "P-4m2", "property": "electric field gradients and quadrupole couplings", "method": {"name": "r²SCAN", "program": "dft", "known_error": "These runs use's own PAW data, which differ from the ground state's."}, "notes": ["The gradients are for atoms at rest. Vzz is the tensor's principal value of largest size. A coupling is the size of eQVzz/h, for the isotope's tabulated quadrupole moment Q (Stone, IAEA, INDC(NDS)-0833, 2021). A site's number counts its element's sites in the structure's order.", "Spin–orbit coupling is left out, which can move the gradients at and beside Ir and Pt. In our tests it moved some heavy elements' by next to nothing, and Bi's in Bi₂Se₃ by over half.", "At Y, Pt, Al1, Al2 and Al3, a coarser mesh of k-points may change the gradient by up to a quarter, or by 0.04 × 10²¹ V/m² where it is small.", "We haven't compared a gradient at Pt with measurement, so the known error doesn't cover it."], "structure": {"cell": {"a": 4.147, "c": 10.38}, "sites": [["Y", "2g", 0, 0.5, 0.2462], ["Ir", "1a", 0, 0, 0], ["Ir", "2g", 0, 0.5, 0.6363], ["Pt", "1b", 0.5, 0.5, 0], ["Al", "1c", 0.5, 0.5, 0.5], ["Al", "1d", 0, 0, 0.5], ["Al", "2g", 0, 0.5, 0.8728]], "relaxed_in": "r²SCAN", "starting_structure": "a calculated one from the Alexandria database"}, "values": {"sites": {"Y": {"Vzz_1e21_V_per_m2": 3.49, "asymmetry": 0.27}, "Ir1": {"Vzz_1e21_V_per_m2": 16.7, "asymmetry": 0.0, "Vzz_axis": "along c", "isotope": "191Ir", "quadrupole_coupling_size_MHz": 329, "highest_NQR_line_MHz": 164}, "Ir2": {"Vzz_1e21_V_per_m2": -10.1, "asymmetry": 0.09, "Vzz_axis": "along c (towards a neighbouring Al)", "isotope": "191Ir", "quadrupole_coupling_size_MHz": 199, "highest_NQR_line_MHz": 99.5}, "Pt": {"Vzz_1e21_V_per_m2": 24.1, "asymmetry": 0.0}, "Al1": {"Vzz_1e21_V_per_m2": -0.44, "asymmetry": 0.0, "isotope": "27Al", "quadrupole_coupling_size_MHz": 1.54, "highest_NQR_line_MHz": 0.463}, "Al2": {"Vzz_1e21_V_per_m2": -0.5, "asymmetry": 0.0, "isotope": "27Al", "quadrupole_coupling_size_MHz": 1.76, "highest_NQR_line_MHz": 0.528}, "Al3": {"Vzz_1e21_V_per_m2": -1.46, "asymmetry": 0.72, "isotope": "27Al", "quadrupole_coupling_size_MHz": 5.18, "highest_NQR_line_MHz": 1.44}}}, "ground_state": {"method": "r²SCAN", "program": "dft", "energy_above_hull_meV_per_atom": 56, "magnetic_order": "none"}, "notes_on_the_results": {"notes": ["By Löwdin's projections in the DFT code, Ir1's d orbitals hold 8.19 electrons, and dxy + dx²−y² − (dxz + dyz)/2 − dz² is −0.12, with z along the axis of Vzz; Ir2's d orbitals hold 8.30 electrons, and dxy + dx²−y² − (dxz + dyz)/2 − dz² is +0.05, with z along the axis of Vzz. These counts move charge from anions to cations, so they compare only between sites with like neighbours, and to about 0.03 electron. A positive imbalance makes Vzz more positive, but uneven p orbitals, which aren't counted, often outweigh it.", "The gradient at Pt is what is left of large parts that cancel.", "The gradient at Ir1 and Ir2 is less sure than the known error says."]}, "run_times": {"this_property": ["r²SCAN single point with electric field gradients (10 atoms, 2,250 k-points): 2.2 min on 4 vCPUs (Intel Xeon).", "r²SCAN single point with electric field gradients on a coarser k-mesh as a check (10 atoms, 1,014 k-points): 30 s on 4 vCPUs (Intel Xeon).", "r²SCAN single point (10 atoms, 486 k-points): 31 s on 4 vCPUs (AMD EPYC).", "Together these used 13 vCPU-minutes."]}}